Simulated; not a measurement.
{"formula": "La3GaSe2", "space_group": "Immm", "property": "relaxed structure and formation energy", "method": {"name": "r²SCAN+rVV10", "program": "dft", "known_error": "On compounds with a large volume per atom in our tests, it missed measured formation enthalpies by 0.06 eV per atom and volumes by 1.7% on average. Its competing phases and elements may have used any of our builds. Put on one zero, their energies agreed within 0.13 meV per atom in nine of ten, but about one magnetic run in fifty ended in another state."}, "notes": ["A learned potential took the relaxation's first steps, and DFT finished it. No distortion of lower symmetry was looked for, except any that an order of spins or orbitals brings, so the crystal may be unstable against one.", "The hull is built from a list of measured and predicted phases of these elements, in the same method. Most of those were relaxed by a learned potential and then loosely by DFT, which in a few left the potential's cell as it was.", "The states at the Fermi level are averaged over about 0.1 eV.", "A label such as La1 counts that element's sites, in the structure's order.", "The formation energy is relative to double hcp La, α-Ga and trigonal Se.", "Our list of phases has no other structure of this formula, so none was compared."], "values": {"formation_energy_eV_per_atom": -1.741, "energy_above_hull_meV_per_atom": 33, "cohesive_energy_eV_per_atom": 5.26, "band_gap_eV": 0.0, "states_at_fermi_level_per_eV_per_atom": 0.31, "unenhanced_sommerfeld_coefficient_mJ_per_K2_per_mol_of_atoms": 0.72, "density_g_per_cm3": 6.11, "volume_Å3_per_atom": 29.17, "magnetic_order": "none", "dimensions_of_bonding": 3, "is_polar": false, "nearest_neighbours_Å": {"La–Ga": 3.07, "La–Se": 3.07}, "neighbours": {"La1": "2 Ga at 3.07 Å and 4 Se at 3.08 Å", "La2": "4 Se at 3.07 Å and 2 Ga at 3.09 Å [LaSe₄, with angles of 88, 90 and 179°]", "Ga": "6 La (2 at 3.07 and 4 at 3.09 Å) [octahedron]", "Se": "6 La (4 at 3.07 and 2 at 3.08 Å) [SeLa₆ octahedron]"}, "lowest_mixture_of_other_formulas": [{"formula": "La4GaSe3", "space_group": "Pm-3m", "share_of_atoms": 0.849, "formation_energy_eV_per_atom": -1.908, "structure_is_from": "Alexandria"}, {"formula": "La3Ga2", "space_group": "C2/c", "share_of_atoms": 0.076, "formation_energy_eV_per_atom": -0.59, "structure_is_by_analogy": true}, {"formula": "La2Ga2Se", "space_group": "R-3m", "share_of_atoms": 0.076, "formation_energy_eV_per_atom": -1.447, "structure_is_from": "Alexandria"}], "energy_above_that_mixture_meV_per_atom": 33}, "structure": {"cell": {"a": 4.273, "b": 6.144, "c": 13.334}, "sites": [["La", "2a", 0, 0, 0], ["La", "4i", 0, 0, 0.3321], ["Ga", "2d", 0.5, 0, 0.5], ["Se", "4j", 0.5, 0, 0.1669]], "relaxed_in": "r²SCAN+rVV10", "before_relaxation": {"source": "a calculated one from the Alexandria database", "space_group": "Immm", "cell": {"a": 4.282, "b": 6.166, "c": 13.377}, "sites": [["La", "2a", 0, 0, 0], ["La", "4i", 0, 0, 0.3306], ["Ga", "2d", 0.5, 0, 0.5], ["Se", "4j", 0.5, 0, 0.1665]]}}, "notes_on_the_results": {"notes": ["Through its 4 Se, La1 shares edges with 4 La, and corners with 12 La (La–Se–La 90 to 180°). Through its 4 Se, La2 shares edges with 5 La, and corners with 10 La (La–Se–La 88 to 180°). That count leaves out Ga.", "The relaxed crystal is itself among the listed phases, one from Alexandria.", "No lower state came from starting with parallel or opposed spins. The first, coarse run had moments, which died in the relaxation."]}, "run_times": {"relaxation_and_ground_state": ["The learned potential PET-MAD, first guess at the structure, which DFT may not use (6 atoms): 11 s on 4 vCPUs (AMD EPYC).", "r²SCAN+rVV10 single point, 13 runs: from 6 s (6 atoms, 200 k-points, light settings) to 48 s (12 atoms, 120 k-points, spin-polarised, light settings) on 4 vCPUs, summing to 3.2 min.", "r²SCAN+rVV10 relaxation (6 atoms, 240 k-points, spin-polarised, 5 steps): 23 s on 4 vCPUs (Intel Xeon 6975P-C).", "r²SCAN+rVV10 relaxation (6 atoms, 240 k-points, spin-polarised, 5 steps): 13 s on 16 vCPUs (AMD EPYC).", "r²SCAN+rVV10 single point with band energies (6 atoms, 243 k-points, bands at 220 k-points): 32 s on 4 vCPUs (AMD EPYC).", "Together these used 21 vCPU-minutes."]}}